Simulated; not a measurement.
{"formula": "MnSe2", "space_group": "R-3m", "property": "one free layer's structure and bands, and the energy to peel it off the crystal", "method": {"name": "r²SCAN+rVV10", "program": "dft", "known_error": "Layers with moments or a Hubbard U are all but untested against measurement, and in our tests of r²SCAN+rVV10 on others its exfoliation energies lay within the wide scatter of measurements for three crystals and 35% under the one measurement for a fourth, and of gapless layers only graphene has been compared, whose work function it put 0.3 eV too low."}, "notes": ["The layer's values leave out spin–orbit coupling.", "The free layer keeps the order of spins that it has within the crystal, and no other was tried.", "r²SCAN can give a metal moments that the real one lacks, so the layer's may be false, and so may the bands that it has with them.", "The shortest contact between the crystal's layers is Se–Se.", "The layer was relaxed with about 14 Å of vacuum between its images, keeping its symmetry, and wasn't tested for distortions or unstable vibrations. Its cell is converged to about 0.3% by its stress, with any steps made between relaxations in fixed cells.", "The space group and the ground state are the bulk crystal's, as are the sizes of the errors in the later notes, though their warnings about the method hold for the layer too.", "The remaining notes are on the crystal's structure and ground state.", "Without a U, r²SCAN+rVV10 can turn an insulating sulfide or selenide with moments into a metal, as r²SCAN did GaV₄S₈ in our tests, though most such metals had no gap in HSE06 either.", "r²SCAN+rVV10 can give a metal moments that are too large, or that the real one lacks, and can choose the wrong order.", "r²SCAN's large moments on Mn made several metals' volumes over 5% too large in our tests."], "caution": "Some of these results are doubtful; see the notes after them.", "values": {"exfoliation_energy_meV_per_Å2": 19.7, "exfoliation_energy_meV_per_atom": 71, "exfoliation_energy_from_a_better_stacking_meV_per_Å2": 21.1, "layer_band_gap_eV": 0.0, "layer_gap_of_one_spin_eV": 0.52, "layer_work_function_eV": 5.22, "layer_magnetic_order": "ferromagnetic", "layer_net_moment_μB_per_formula_unit": 3.0, "layer_thickness_between_outermost_nuclei_Å": 2.8, "layer_strain_when_freed_percent": -0.2, "layer_spacing_in_the_crystal_Å": 5.93, "shortest_contact_between_layers_Å": 3.74}, "structure": {"free_layer": {"layer_group_in_its_standard_setting": "p-3m1", "cell": {"a": 3.533, "b": 3.533, "gamma": 120.0}, "columns": ["element", "x", "y", "height_Å", "moment_within_its_sphere_μB"], "atoms": [["Mn", 0.0, 0.0, 0.0, 3.22], ["Se", 0.3333, 0.6667, -1.4, -0.14], ["Se", 0.6667, 0.3333, 1.4, -0.14]], "relaxed_in": "r²SCAN+rVV10"}, "bulk_crystal": {"cell": {"a": 3.541, "c": 17.803}, "sites": [["Mn", "3a", 0, 0, 0], ["Se", "6c", "1/3", "-1/3", 0.4121]], "relaxed_in": "r²SCAN+rVV10", "starting_structure": "a guess, made by putting other elements into another crystal's structure, and relaxing or resizing it with learned potentials"}}, "ground_state": {"method": "r²SCAN+rVV10", "program": "dft", "energy_above_hull_meV_per_atom": 6, "magnetic_order": "ferromagnetic"}, "notes_on_the_results": {"notes": ["By an estimate from runs of rigid layers, the crystal would gain 1.4 meV/Å² by sliding its layers to another stacking.", "The layer's bands touch or nearly do, so in this method any gap is under 0.05 eV.", "Those are one spin's bands, and the other spin has a gap.", "The remaining notes are on the crystal's structure and ground state.", "The crystal's relaxation moved far from the starting structure.", "The crystal lies 6 meV per atom above another structure of this formula, one built by analogy with a form of VSe₂, in space group P-3m1."]}, "run_times": {"this_property": ["r²SCAN+rVV10 single point, 7 runs (12 atoms, spin-polarised): from 22 s (80 k-points, cell with vacuum) to 1.8 min (880 k-points) on 16 vCPUs (AMD EPYC), summing to 9.9 min.", "r²SCAN+rVV10 single point (3 atoms, 256 k-points, spin-polarised, cell with vacuum): 12 s on 4 vCPUs (AMD EPYC).", "r²SCAN+rVV10 relaxation in a fixed cell, 4 runs (12 atoms, 80 k-points, spin-polarised, cell with vacuum, 3 steps): 25 to 37 s each on 16 vCPUs (AMD EPYC), summing to 2.1 min.", "r²SCAN+rVV10 single point with band energies, 2 runs (3 atoms, 256 k-points, spin-polarised, cell with vacuum): 11 s (bands at 169 k-points) and 14 s (bands at 438 k-points) on 16 vCPUs (AMD EPYC).", "r²SCAN+rVV10 single point with band energies, 3 runs (3 atoms, 256 k-points, spin-polarised, cell with vacuum): from 17 s (bands at 23 k-points) to 18 s (bands at 41 k-points) on 4 vCPUs (AMD EPYC), summing to 52 s.", "Together these used 3.4 vCPU-hours."]}}